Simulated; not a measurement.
{"formula": "Ag3CuS2", "space_group": "I4_1/amd", "property": "relaxed structure and ground state", "method": {"name": "RPBE", "program": "dft", "in_general": "The crystal is relaxed with density functional theory in a plane-wave PAW code, using RPBE, a GGA functional, with spin. DFT starts from a learned potential's guess (PET-MAD or PET-OMat) where that lies near the starting structure, and from the starting structure too where the guess goes far. A few collinear magnetic orders are tried wherever a moment survives, and the relaxation keeps the starting symmetry unless such an order lowers it. All this is at 0 K, for perfectly ordered crystals, without zero-point energy, spin–orbit coupling, a Hubbard U or long-range dispersion forces."}, "structure": {"origin_choice": 2, "cell": {"a": 9.487, "c": 11.412}, "sites": [["Ag", "8c", 0, 0, 0], ["Ag", "16g", 0.3157, 0.5657, 0.875], ["Cu", "8e", 0, 0.25, 0.217], ["S", "16h", 0, 0.0196, 0.2153]], "relaxed_in": "RPBE", "starting_structure": "a measured one from the Crystallography Open Database", "before_relaxation": {"space_group": "I4_1/amd", "origin_choice": 2, "cell": {"a": 8.671, "c": 11.757}, "sites": [["Ag", "8c", 0, 0, 0], ["Ag", "16g", 0.3119, 0.5619, 0.875], ["Cu", "8e", 0, 0.25, 0.2153], ["S", "16h", 0, 0.001, 0.2125]]}}, "values": {"volume_Å3_per_atom": 21.4, "density_g_per_cm3": 5.84, "formation_energy_eV_per_atom": -0.049, "band_gap_eV": 0.28, "least_direct_gap_eV": 0.28, "magnetic_order": "none"}, "measured": ["Measured at an unlisted temperature: a = 8.671 Å and c = 11.757 Å (Baker et al., Australian Journal of Chemistry, 1992; COD 9012598). The relaxed volume is 16.2% larger. In the measured cell, the relaxed fractional coordinates put every atom within 0.17 Å of its measured place. One Ag atom's 6 nearest S in the measured crystal lie at a mean of 2.90 Å, and in the relaxed one the same atoms lie at a mean of 3.16 Å. Either the calculation or the measurement may be at fault, since published coordinates are often much less sure than the cell."], "notes_on_the_results": {"notes": ["Relaxed Ag₃CuS₂: space group I4_1/amd, 24 atoms in the primitive cell, 21.40 Å³ per atom, 5.84 g/cm³", "Neighbours: Ag1 has 2 S at 2.46 Å (180° apart) [4 more S at 3.51 Å]. Ag2 has 4 S (2 at 2.56 and 2 at 3.20 Å, the nearest two 138° apart), 2 Cu at 3.06 Å and 2 Ag at 3.11 Å. Cu has 2 S at 2.19 Å (179° apart) and 4 Ag at 3.06 Å. S has 1 Cu at 2.19 Å and 5 Ag (1 at 2.46, 2 at 2.56 and 2 at 3.20 Å). The shortest Cu–Cu distance is 3.61 Å.", "Formation energy: −0.049 eV per atom, from fcc Ag (space group Fm-3m), fcc Cu (space group Fm-3m) and orthorhombic S₈ (space group Fddd).", "Magnetism: no moments survive from a start with parallel spins.", "Band gap (RPBE): 0.28 eV, direct, at Γ."]}, "run_times": {"this_calculation": ["RPBE single point, 5 runs (24 atoms): from 12 s (3×3×3 k-mesh, spin-polarised) to 60 s (128 k-points) on 4 vCPUs, summing to 2.2 min.", "RPBE relaxation, 2 runs (24 atoms): 5 s (45 k-points, 2 steps) and 14 s (75 k-points, 9 steps) on 16 vCPUs (AMD EPYC).", "RPBE single point with band energies (24 atoms, 72 k-points, bands at 34 k-points): 8 s on 16 vCPUs (AMD EPYC).", "RPBE single point with band energies (24 atoms, 72 k-points, bands at 3 k-points): 19 s on 4 vCPUs (Intel Xeon).", "Together these used 17 vCPU-minutes."]}}